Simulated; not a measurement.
{"formula": "Nb9MoO25", "space_group": "C2", "property": "phonon spectrum", "method": {"name": "harmonic phonons by finite displacements in r²SCAN+U", "program": "The DFT code for the forces and phonopy 4.13 for the interpolation, with our own scripts for the force constants and sums", "known_error": "In our tests on crystals that r²SCAN makes magnetic metals, the highest optical frequency at Γ, without any longitudinal shift, was typically 4% from the measured one and at worst 19% (12 crystals), but it gave a stable ferromagnet (hcp Co) a large imaginary mode in two programs."}, "notes": ["The force constants are from frozen waves at 6 distinct wavevectors, on a superlattice that is at least 7 Å across.", "The electrons are smeared by 0.15 eV, which weakens any anomaly that comes from the Fermi surface.", "On a superlattice under 10 Å across the displacements may be off by 5% or more, since it has few of the long waves on which they rest.", "The sums over the modes are given whether or not the crystal survives to each temperature, and leave out anharmonicity, thermal expansion, the electrons' part and the spins' part.", "The k-points can move a metal's low modes far: in our tests a denser mesh raised one by half in one metal, and made a large imaginary one real in another.", "The spectrum is that of this magnetic state, and weak moments that the real metal lacks could hide an instability.", "An instability that the Fermi surface causes between the calculated wavevectors could be missed, as could a weak one to a uniform strain.", "The Debye temperature is that of a Debye spectrum with the same mean frequency, and can lie far from the usual one, which rests on the sound waves.", "The dispersion's lines are in the reciprocal axes of the conventional cell, and run from Γ up to the wave that doubles the primitive cell. A point with * is interpolated, which is least sure for the lowest branches, and can make a real mode imaginary. On a superlattice under 10 Å across, a low mode with * can be off by half or more, as one was in our test of HfVGe. Only the lowest and the highest modes are listed, and … stands for the rest.", "Wavevectors q are in the reciprocal axes of the conventional cell.", "The remaining notes are on the crystal's structure and ground state.", "r²SCAN+U can choose the wrong magnetic order, or give one to a crystal that really has none."], "caution": "Some of these results are doubtful; see the notes after them.", "values": {"has_imaginary_modes": false, "highest_frequency_cm-1": 961, "optical_frequencies_at_gamma_cm-1": [60, 72, 76, 76, 93, 97, 98, 99, 105, 114, 115, 117, 122, 126, 126, 127, 146, 147, 170, 170, 177, 178, 183, 190, 201, 207, 208, 210, 211, 212, 217, 236, 236, 236, 240, 241, 247, 254, 255, 255, 260, 261, 266, 267, 269, 274, 274, 279, 279, 282, 290, 291, 291, 291, 293, 309, 309, 318, 318, 344, 344, 345, 345, 364, 376, 376, 385, 395, 403, 420, 444, 445, 452, 453, 454, 459, 459, 466, 469, 470, 473, 543, 597, 598, 599, 599, 634, 649, 649, 691, 709, 709, 726, 789, 799, 799, 826, 853, 894, 936, 936, 940], "frequencies_at_zone_boundary_cm-1": {"q = (1, 0, 1/2)": [43, 44, 54, 56, 59, 77, 81, 83, 86, 97, 105, 108, 115, 116, 121, 123, 124, 127, 128, 128, 142, 158, 166, 169, 187, 192, 198, 200, 205, 211, 212, 213, 218, 225, 228, 239, 241, 242, 247, 248, 255, 256, 257, 259, 259, 264, 266, 270, 272, 274, 276, 278, 282, 283, 286, 294, 296, 300, 303, 312, 317, 331, 334, 343, 350, 363, 374, 378, 384, 389, 390, 393, 402, 416, 443, 454, 455, 459, 459, 464, 466, 469, 470, 472, 543, 598, 598, 600, 600, 622, 649, 655, 691, 706, 724, 737, 751, 788, 810, 842, 859, 880, 923, 940, 948], "q = (0, 0, 1/2)": [43, 44, 54, 56, 58, 77, 81, 81, 88, 97, 106, 109, 113, 116, 121, 122, 124, 127, 127, 128, 142, 159, 166, 169, 185, 193, 198, 200, 205, 211, 213, 214, 218, 224, 227, 239, 240, 242, 248, 249, 254, 255, 257, 259, 261, 264, 265, 271, 272, 274, 276, 278, 282, 283, 286, 294, 296, 300, 303, 312, 317, 331, 334, 343, 350, 363, 374, 378, 384, 389, 390, 393, 402, 416, 443, 454, 455, 459, 459, 463, 466, 469, 470, 472, 543, 598, 598, 600, 600, 622, 649, 655, 691, 706, 724, 737, 751, 788, 810, 842, 859, 880, 923, 940, 948], "q = (1, 0, 0)": [44, 58, 58, 61, 75, 78, 78, 85, 89, 99, 99, 102, 111, 113, 121, 124, 124, 126, 127, 134, 140, 141, 169, 169, 175, 187, 197, 197, 203, 207, 212, 218, 219, 233, 236, 236, 238, 244, 249, 250, 256, 258, 258, 260, 262, 264, 267, 269, 269, 269, 276, 276, 280, 285, 286, 291, 298, 299, 299, 309, 322, 342, 348, 348, 356, 364, 364, 386, 386, 391, 395, 407, 415, 415, 421, 430, 456, 458, 461, 462, 466, 466, 471, 471, 543, 598, 598, 598, 601, 622, 646, 646, 700, 716, 716, 740, 769, 806, 806, 816, 857, 893, 893, 939, 956], "q = (1/2, 1/2, 1/2)": [83, 86, 87, 89, 92, 95, 98, 103, 105, 111, 114, 133, 135, 141, 144, 146, 156, 161, 167, 176, 182, 188, 188, 203, 203, 210, 214, 219, 222, 225, 232, 241, 244, 250, 251, 264, 268, 272, 278, 281, 297, 298, 304, 305, 309, 310, 314, 317, 319, 321, 331, 332, 337, 338, 345, 348, 358, 362, 363, 367, 369, 371, 374, 374, 378, 380, 383, 385, 388, 392, 392, 397, 398, 402, 403, 404, 417, 418, 420, 427, 580, 582, 582, 584, 623, 623, 625, 625, 663, 680, 681, 694, 750, 756, 765, 797, 829, 834, 870, 879, 906, 919, 922, 943, 960], "q = (1/2, 1/2, 0)": [84, 85, 87, 89, 92, 95, 99, 103, 105, 110, 114, 133, 135, 141, 145, 145, 158, 159, 166, 177, 182, 188, 189, 202, 204, 209, 213, 218, 224, 225, 231, 240, 243, 250, 251, 264, 268, 272, 278, 281, 297, 298, 304, 305, 309, 310, 314, 317, 319, 321, 331, 332, 337, 338, 345, 348, 359, 362, 363, 367, 370, 371, 374, 374, 378, 381, 383, 385, 387, 392, 392, 397, 398, 402, 403, 404, 417, 418, 420, 427, 580, 582, 582, 584, 623, 623, 625, 625, 663, 680, 681, 694, 750, 756, 765, 797, 829, 834, 870, 879, 906, 919, 922, 943, 960]}, "dispersion_cm-1": {"(ζ, 0, 0)": {"ζ = 0": [0, 0, 0, 60, 72, 76, 76, 93, 97, 98, 99, 105, 114, 115, 117, 122, 126, "…", 853, 894, 936, 936, 940], "ζ = 1/2*": [33, 46, 51, 63, 64, 72, 76, 85, 88, 100, 106, 108, 112, 112, 120, "…", 863, 881, 920, 940, 950], "ζ = 1": [44, 58, 58, 61, 75, 78, 78, 85, 89, 99, 99, 102, 111, 113, 121, "…", 816, 857, 893, 893, 939, 956]}, "(0, ζ, 0)": {"ζ = 0": [0, 0, 0, 60, 72, 76, 76, 93, 97, 98, 99, 105, 114, 115, 117, 122, 126, "…", 853, 894, 936, 936, 940], "ζ = 1/2*": [81, 83, 90, 93, 93, 97, 100, 102, 106, 107, 116, 119, 138, 142, 142, "…", 911, 921, 921, 940, 961], "ζ = 1": [44, 58, 58, 61, 75, 78, 78, 85, 89, 99, 99, 102, 111, 113, 121, "…", 816, 857, 893, 893, 939, 956]}, "(0, 0, ζ)": {"ζ = 0": [0, 0, 0, 60, 72, 76, 76, 93, 97, 98, 99, 105, 114, 115, 117, 122, 126, "…", 853, 894, 936, 936, 940], "ζ = 1/4*": [24, 29, 54, 57, 65, 75, 79, 80, 81, 101, 106, 108, 114, 117, 120, "…", 862, 881, 931, 940, 944], "ζ = 1/2": [43, 44, 54, 56, 58, 77, 81, 81, 88, 97, 106, 109, 113, 116, 121, "…", 859, 880, 923, 940, 948]}}, "density_of_states": {"bin_width_cm-1": 50, "percent_of_modes": [1, 6, 10, 8, 11, 12, 12, 11, 6, 2, 1, 3, 4, 3, 2, 2, 2, 2, 3, 0]}, "mean_frequency_cm-1": 368, "mean_frequency_by_element_cm-1": {"Nb": 249, "Mo": 295, "O": 414}, "debye_temperature_of_the_mean_frequency_K": 706, "widest_gap_cm-1": 0, "zero_point_energy_meV_per_atom": 68.5, "vibrational_free_energy_meV_per_atom": {"50 K": 68, "100 K": 67, "200 K": 58, "298 K": 42, "600 K": -44, "1000 K": -212}, "vibrational_entropy_J_per_K_mol_atoms": {"50 K": 1.1, "100 K": 4.5, "200 K": 12.5, "298 K": 19.3, "600 K": 34.1, "1000 K": 46.2}, "isochoric_heat_capacity_J_per_K_mol_atoms": {"50 K": 2.6, "100 K": 7.8, "200 K": 15.2, "298 K": 18.9, "600 K": 23.0, "1000 K": 24.2}, "isochoric_specific_heat_at_298_K_J_per_g_K": 0.497, "mean_on_site_force_constant_N_per_m": {"Nb": 456, "Mo": 927, "O": 213}, "rms_displacement_along_one_axis_at_298_K_Å": {"Nb": 0.068, "Mo": 0.07, "O": 0.096}, "rms_displacement_along_one_axis_at_0_K_Å": {"Nb": 0.033, "Mo": 0.034, "O": 0.061}, "rms_displacement_by_axis_at_298_K_Å": {"Nb": {"a": 0.07, "b": 0.062, "c": 0.071}, "Mo": {"a": 0.063, "b": 0.081, "c": 0.064}, "O": {"a": 0.094, "b": 0.099, "c": 0.094}}}, "structure": {"cell": {"a": 22.481, "b": 3.821, "c": 15.897, "beta": 135}, "sites": [["Nb", "2a", 0, 0, 0], ["Nb", "4c", 0.0971, 0.9725, 0.3181], ["Nb", "4c", 0.124, 0.9639, 0.807], ["Nb", "4c", 0.183, 0.476, 0.559], ["Nb", "4c", 0.2209, 0.9678, 0.1238], ["Mo", "2b", 0, 0.2199, 0.5], ["O", "2a", 0, 0.479, 0], ["O", "4c", 0.0154, 0.9693, 0.7365], ["O", "4c", 0.0498, 0.9753, 0.1672], ["O", "4c", 0.0568, 0.4707, 0.4827], ["O", "4c", 0.074, 0.9693, 0.6308], ["O", "4c", 0.1112, 0.472, 0.3634], ["O", "4c", 0.1173, 0.9722, 0.0675], ["O", "4c", 0.1484, 0.4675, 0.8072], ["O", "4c", 0.1588, 0.9724, 0.5104], ["O", "4c", 0.1768, 0.9683, 0.9636], ["O", "4c", 0.2132, 0.9711, 0.39], ["O", "4c", 0.2211, 0.4701, 0.7057], ["O", "4c", 0.2478, 0.9681, 0.859]], "relaxed_in": "r²SCAN+U (U = 2.7 eV on Mo)", "starting_structure": "a guess, made by putting other elements into another crystal's structure, and relaxing or resizing it with learned potentials"}, "ground_state": {"method": "r²SCAN+U", "program": "dft", "energy_above_hull_meV_per_atom": 15, "magnetic_order": "ferromagnetic", "kind_of_order_is_decided_in_this_method": false}, "notes_on_the_results": {"notes": ["The zone's boundary is listed only where a wave doubles the cell. The softest mode there has 76% of its kinetic energy on Nb and 24% on O, and moves the atoms mostly along b. Nb moves furthest.", "The spectrum has no gap wider than 6 cm⁻¹.", "It's calculated as a metal, without LO–TO splitting, so if the real crystal has a gap, the top of each band of modes may be too low.", "The forces are those of its calculated ferromagnetic order at 0 K.", "The remaining notes are on the crystal's structure and ground state.", "The ground state's Fermi level lies about 0.2 eV above a gap of about 2.7 eV, with 1 electron between them for every 35 atoms. A functional without exact exchange, or a high symmetry, can spread out a carrier that the real crystal traps.", "The crystal comes out as a metal with its U, which suits insulators: a U favours moments, and an order of charges or orbitals that would open a gap can be missed."]}, "run_times": {"this_property": ["r²SCAN+U single point, 481 runs (spin-polarised): from 46 s (35 atoms, 96 k-points) to 6.4 min (70 atoms, 48 k-points) on 16 vCPUs, summing to 24 h.", "phonopy, phonon spectrum and thermal properties from given force constants (35 atoms): 7 s on 4 vCPUs (Intel Xeon).", "phonopy, phonon density of states from given force constants (35 atoms): 3 s on 4 vCPUs (Intel Xeon).", "phonopy, phonon dispersion from given force constants (35 atoms): 2 s on 4 vCPUs (Intel Xeon).", "Together these used 382 vCPU-hours."]}}